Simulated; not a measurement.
{"formula": "BaScSb", "space_group": "P4/nmm", "property": "plasma frequency and Fermi velocity", "method": {"name": "r²SCAN+rVV10", "program": "The DFT code and BoltzTraP2 26.3.1", "known_error": "In our tests on 28 metals, its plasma frequencies missed the measured ones by 13% in the median and were mostly too high, most of all in the magnets Fe and FeSn, at 1.7 and 2.6 times the measured."}, "notes": ["BoltzTraP2 interpolated the bands from 256 irreducible k-points. The sums over the Fermi surface are at 300 K, without spin–orbit coupling. The plasma frequency is Drude's, unscreened. All electrons are taken to have one mean free path λ, which isn't calculated. Correlations that make electrons heavier are left out.", "These are the figures of the magnetic order that is given, and can change much with that order.", "The remaining notes are on the crystal's structure and ground state.", "r²SCAN+rVV10 can give a metal moments that are too large, or that the real one lacks, and can choose the wrong order."], "values": {"plasma_frequency_eV": 1.78, "rms_fermi_velocity_1e5_m_per_s": 2.59, "resistivity_times_mean_free_path_1e-16_ohm_m2": 46.6, "lowest_plasma_frequency_eV": 1.65, "highest_plasma_frequency_eV": 1.84, "resistivity_times_mean_free_path_along_best_axis_1e-16_ohm_m2": 45.9, "resistivity_times_mean_free_path_along_worst_axis_1e-16_ohm_m2": 48.0, "spin_polarisation_of_current_percent": 63}, "structure": {"origin_choice": 2, "cell": {"a": 4.707, "c": 8.842}, "sites": [["Ba", "2c", 0.25, 0.25, 0.3537], ["Sc", "2a", 0.75, 0.25, 0], ["Sb", "2c", 0.25, 0.25, 0.782]], "relaxed_in": "r²SCAN+rVV10", "starting_structure": "a calculated one from the Alexandria database"}, "ground_state": {"method": "r²SCAN+rVV10", "program": "dft", "energy_above_hull_meV_per_atom": 62, "magnetic_order": "ferromagnetic"}, "notes_on_the_results": {"notes": ["The plasma frequency is 1.84 eV in the ab plane and 1.65 along c, with a root mean square of 1.78.", "The resistivity times λ is 45.9 × 10⁻¹⁶ Ω m² in the ab plane and 48.0 along c, with a harmonic mean of 46.6.", "The mean plasma frequency is 1.60 eV for the majority spin and 0.77 eV for the minority spin, which add in squares. In these sums the two spins have 0.49 and 0.10 states per eV and atom, with root-mean-square velocities of 2.57 and 2.71 × 10⁵ m/s. With one relaxation time, the current's spin polarisation is 63%, in favour of the majority spin."]}, "run_times": {"this_property": ["r²SCAN+rVV10 single point with band energies, 5 runs (6 atoms, 512 k-points, spin-polarised): from 13 s (bands at 50 k-points) to 39 s (bands at 108 k-points) on 16 vCPUs, summing to 1.8 min.", "BoltzTraP2, band interpolation and Boltzmann transport, 3 runs (6 atoms, 7 bands): from 3 s (50 irreducible k-points) to 3 s (256 irreducible k-points) on 4 vCPUs (AMD EPYC), summing to 9 s.", "Together these used 29 vCPU-minutes."]}}